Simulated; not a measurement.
{"formula": "Nb12Zn3Sn", "space_group": "Pmmm", "property": "electric field gradients and quadrupole couplings", "method": {"name": "r²SCAN", "program": "dft", "known_error": "In our tests on 74 crystals, 83 quadrupole couplings of various elements lay typically 10% from the measured ones, and within 25% four times in five, though small ones can be far off."}, "notes": ["The gradients are for atoms at rest. Vzz is the tensor's principal value of largest size. A coupling is the size of eQVzz/h, for the isotope's tabulated quadrupole moment Q (Stone, IAEA, INDC(NDS)-0833, 2021). A site's number counts its element's sites in the structure's order.", "Spin–orbit coupling is left out, which can move the gradients at and beside Sn. In our tests it moved some heavy elements' by next to nothing, and Bi's in Bi₂Se₃ by over half."], "caution": "Some of these results are doubtful; see the notes after them.", "structure": {"cell": {"a": 5.189, "b": 5.19, "c": 10.385}, "sites": [["Nb", "2m", 0, 0.2548, 0], ["Nb", "2n", 0, 0.2397, 0.5], ["Nb", "2s", 0.5, 0, 0.1211], ["Nb", "2s", 0.5, 0, 0.3681], ["Nb", "4x", 0.2469, 0.5, 0.2437], ["Zn", "1f", 0.5, 0.5, 0], ["Zn", "2q", 0, 0, 0.2507], ["Sn", "1h", 0.5, 0.5, 0.5]], "relaxed_in": "r²SCAN", "starting_structure": "a calculated one from the Alexandria database"}, "values": {"sites": {"Nb1": {"Vzz_1e21_V_per_m2": 11.3, "asymmetry": 0.16, "Vzz_axis": "along b (towards a neighbouring Nb)", "isotope": "93Nb", "quadrupole_coupling_size_MHz": 87.8, "highest_NQR_line_MHz": 14.6}, "Nb2": {"Vzz_1e21_V_per_m2": 13.0, "asymmetry": 0.18, "Vzz_axis": "along b (towards a neighbouring Nb)", "isotope": "93Nb", "quadrupole_coupling_size_MHz": 100, "highest_NQR_line_MHz": 16.7}, "Nb3": {"Vzz_1e21_V_per_m2": 16.8, "asymmetry": 0.04, "Vzz_axis": "along c (towards a neighbouring Nb)", "isotope": "93Nb", "quadrupole_coupling_size_MHz": 130, "highest_NQR_line_MHz": 21.6}, "Nb4": {"Vzz_1e21_V_per_m2": 7.5, "asymmetry": 0.17, "Vzz_axis": "along c (towards a neighbouring Nb)", "isotope": "93Nb", "quadrupole_coupling_size_MHz": 58.0, "highest_NQR_line_MHz": 9.65}, "Nb5": {"Vzz_1e21_V_per_m2": 11.9, "asymmetry": 0.14, "Vzz_axis": "along a (towards a neighbouring Nb)", "isotope": "93Nb", "quadrupole_coupling_size_MHz": 92.0, "highest_NQR_line_MHz": 15.3}, "Zn1": {"Vzz_1e21_V_per_m2": 0.56, "asymmetry": 1.0, "isotope": "67Zn", "quadrupole_coupling_size_MHz": 1.65, "highest_NQR_line_MHz": 0.437}, "Zn2": {"Vzz_1e21_V_per_m2": 0.25, "asymmetry": 0.56, "isotope": "67Zn", "quadrupole_coupling_size_MHz": 0.733, "highest_NQR_line_MHz": 0.209}, "Sn": {"Vzz_1e21_V_per_m2": 1.51, "asymmetry": 0.74}}}, "ground_state": {"method": "r²SCAN", "program": "dft", "energy_above_hull_meV_per_atom": 68, "magnetic_order": "none"}, "notes_on_the_results": {"notes": ["By Löwdin's projections, Nb2's d orbitals hold 4.48 electrons, and dxy + dx²−y² − (dxz + dyz)/2 − dz² is −0.13, with z along the axis of Vzz; Nb3's d orbitals hold 4.52 electrons, and dxy + dx²−y² − (dxz + dyz)/2 − dz² is −0.20, with z along the axis of Vzz; Nb5's d orbitals hold 4.49 electrons, and dxy + dx²−y² − (dxz + dyz)/2 − dz² is −0.13, with z along the axis of Vzz. These counts move charge from anions to cations, so they compare only between sites with like neighbours, and to about 0.03 electron. A positive imbalance makes Vzz more positive, but uneven p orbitals, which aren't counted, often outweigh it.", "At Zn1, Zn2 and Sn, a coarser mesh of k-points may change the gradient by up to a quarter, or by 0.04 × 10²¹ V/m² where it is small.", "Where the asymmetry is near 1, Vzz's sign and axis say little."]}, "run_times": {"this_property": ["r²SCAN single point with electric field gradients, 2 runs (16 atoms): 19 s (320 k-points) and 45 s (648 k-points) on 16 vCPUs (Intel Xeon).", "r²SCAN single point (16 atoms, 320 k-points): 31 s on 16 vCPUs (Intel Xeon).", "Together these used 25 vCPU-minutes."]}}